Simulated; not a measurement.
{"formula": "C16H8I2N2O2", "space_group": "P2_1/c", "property": "spin–orbit splittings at the band edges", "method": {"name": "r²SCAN with spin–orbit coupling", "program": "dft", "known_error": "In our tests on 11 semiconductors with no atom heavier than tellurium, r²SCAN's split-off energies were typically 5% under the measured ones (in Carrier and Wei, arXiv:cond-mat/0403409), while its gaps are usually too narrow, and its spin splittings have had only one test against measurement (Sakano et al., arXiv:1205.3005)."}, "notes": ["The bands, and so the gap, were made self-consistent with spin–orbit coupling, with no atom moved.", "The crystal has an inversion, which with time reversal keeps every level twofold, so no band's spins are split.", "Coordinates of k are in the reciprocal axes of the conventional cell."], "caution": "The crystal's structure or ground state is in some doubt; see the notes after the results.", "structure": {"cell": {"a": 14.037, "b": 4.307, "c": 11.71, "beta": 96.48}, "sites": [["C", "4e", 0.0404, 0.0856, 0.4961], ["C", "4e", 0.095, 0.0972, 0.3948], ["C", "4e", 0.1643, 0.0909, 0.0414], ["C", "4e", 0.1743, 0.1935, 0.9292], ["C", "4e", 0.2302, 0.6125, 0.5986], ["C", "4e", 0.2514, 0.1001, 0.8727], ["C", "4e", 0.307, 0.7062, 0.5416], ["C", "4e", 0.3175, 0.5995, 0.4307], ["H", "4e", 0.062, 0.1827, 0.1581], ["H", "4e", 0.2218, 0.6949, 0.6843], ["H", "4e", 0.2594, 0.1851, 0.7872], ["H", "4e", 0.3596, 0.6354, 0.084], ["O", "4e", 0.0741, 0.545, 0.8039], ["N", "4e", 0.0843, 0.224, 0.0797], ["I", "4e", 0.4349, 0.7474, 0.8496]], "relaxed_in": "r²SCAN+rVV10", "starting_structure": "a measured one from the Crystallography Open Database"}, "values": {"r²SCAN_gap_without_the_coupling_eV": 1.0, "r²SCAN_gap_with_the_coupling_eV": 0.99, "valence_top_at": "zone-boundary point k = (0.5, 0.5, −0.5)", "conduction_bottom_at": "zone-boundary point k = (0.5, 0, 0)", "valence_spin_splitting_meV": 0, "valence_spin_splitting_coefficient_α_eV_Å": 0, "conduction_spin_splitting_meV": 0, "conduction_spin_splitting_coefficient_α_eV_Å": 0}, "measured": ["Measured on C16H8I2N2O2 (P21/c): optical gap 1.68 eV (film, 20 nm, UV-vis absorption)."], "ground_state": {"method": "r²SCAN+rVV10", "program": "dft", "energy_above_hull_meV_per_atom": 294, "magnetic_order": "none"}, "notes_on_the_results": {"notes": ["Without the coupling, neither edge is a threefold level that lies clear of the other bands, so no split-off energy is given.", "The remaining notes are on the crystal's structure and ground state.", "In our tests on crystals of molecules, so narrow a gap in r²SCAN+rVV10 was typically 25 to 40% narrower than HSE06's, which may itself be too narrow."]}, "run_times": {"this_property": ["r²SCAN single point, 2 runs (60 atoms): 9 s (16 k-points) and 20 s (64 k-points) on 16 vCPUs (Intel Xeon).", "r²SCAN single point with band energies, 2 runs (60 atoms, 36 k-points): 36 s (bands at 55 k-points) and 41 s (bands at 85 k-points) on 16 vCPUs (Intel Xeon).", "r²SCAN+SOC single point with band energies (60 atoms, 30 k-points, with a search for the band edges over many further k-points): 30 s on 16 vCPUs (AMD EPYC).", "Together these used 36 vCPU-minutes."]}}